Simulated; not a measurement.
{"material": "amorphous SiO₂/largely crystalline HfO₂ with an oxide layer of Ac", "family": "dipole layers between amorphous silica and largely crystalline hafnia", "design": {"dopant": "Ac", "codopant": null, "share": 50}, "added_cations_1e14_per_cm2": {"Ac": 7.26}, "method": "Learned potentials made this structure. NEP89 quenched the two films, and PET-MAD relaxed them, and then, with every mass set to 25 u, melted the middle of the stack at 5000 K, held it at 3200 K for 4.5 ps, cooled it to 1400 K in 9 ps and then to 100 K, and relaxed it. r²SCAN at 500 eV (PAW, Γ point, dipole correction) then relaxed it for up to 12 steps, towards 0.12 eV/Å. Atoms tagged 0 stayed where the potentials put them, and those tagged 2 moved as one body. The undoped stacks' and crystalline oxides' values were calculated beforehand in the DFT code, with the same PAW files. A threshold shift is the vacuum step of a blank, which is the same stack with a layer of HfO₂, less this stack's.", "check_against_measurements": "This method missed its check: for six elements, differences between mean shifts were 0.32 V off, where 0.25 was allowed and predicting no change gives 0.44. That supports a large change's direction, and not its size. The other quantities are unchecked. No measured shift was compared for Ac.", "limits": "There is no silicon channel, gate metal or fixed charge, and the layer was put at the interface by hand. The potentials have no explicit long-range electrostatics. PET-MAD's energies favour large dipoles more than r²SCAN's do, so it probably exaggerates differences between layers. The slab's free faces can set its gap. The melt's height is fixed by an assumed volume for each oxide, which the added thickness mostly repeats.", "note": "This is one small glass. Its step scatters from glass to glass by 0.6 to 1.2 V, depending on the layer, so only the mean of many is a prediction. A state's shares are as the DFT code divides it among the atoms, and another division would give other shares.", "zero_of_the_shifts": "The blank only adds HfO₂ to HfO₂, which should shift nothing, yet its vacuum step lies 0.26 ± 0.05 V from that of the stack with no layer, for an unknown cause. So the zero of these shifts is unsure by about that much, and those from the blank were mostly more negative than the measured ones.", "threshold_shift_of_all_cells_V": {"mean": -0.705, "standard_error": 0.076, "cells": 128, "mean_from_the_stack_with_no_layer": -0.44}, "r2SCAN": {"vacuum_step_hafnia_less_silica_eV": 0.666, "slab_gap_eV": 2.939, "highest_filled_state_shares": {"O": 0.95, "Si": 0.0, "Hf": 0.05, "Ac": 0.0}, "lowest_empty_state_shares": {"O": 0.62, "Si": 0.31, "Hf": 0.0, "Ac": 0.06}, "threshold_shift_V": -1.942, "largest_force_left_eV_per_angstrom": 0.102, "dopants": {"Ac": {"effective_coordination_number": 5.67, "oxygen_bond_angstrom": 2.536, "share_of_its_oxygens_on_Si": 0.42, "share_of_its_oxygens_on_Hf": 0.64}}, "Si_O_Si_bridges": 40, "oxygens_on_one_Si": 16, "O_O_bonds": 0}, "structure_from_the_learned_potentials": {"cell_angstrom": [10.5, 10.5, 30.0], "elements": "O O O O O O Si O Si Si Si O O O O O Si Si Si O O O O O O Si Si Si O O O Si O O O O Si O O O O Si O O O O Si Si O O Si Si O O Si O O O O O Si Si Si Si O O O Si O O O Si O O Hf O O Hf Hf Hf O O O Hf O O O O Hf O O O Hf O O Hf O O O O Hf O Hf O O Hf O O O O O O Hf Hf Hf O Hf Hf O O O Hf Hf O Hf O O O Hf O Hf O O O O O O O O Hf Hf O O Hf O O O O Ac Ac Ac Ac O Ac O O O O O Ac Ac O Ac O", "tags": "01000110010010111010110110011101111010000110111101110000110000011010101022221112112112212212212122211122122221112211111112221112121121212122221111111111111111111111", "positions_angstrom": [[2.609, 7.785, 8.268], [9.422, 6.474, 11.897], [5.663, 5.964, 8.485], [4.306, 8.141, 6.32], [8.296, 1.01, 6.157], [5.978, 6.967, 13.125], [8.968, 9.74, 14.303], [8.242, 5.737, 7.48], [5.286, 4.387, 8.419], [9.749, 1.288, 12.073], [10.488, 8.053, 6.434], [6.395, 3.799, 7.41], [3.295, 2.484, 11.527], [2.153, 3.563, 5.7], [5.194, 3.693, 9.882], [1.514, 1.146, 9.785], [1.768, 2.322, 10.885], [8.825, 5.439, 5.994], [1.249, 7.693, 9.073], [3.838, 4.085, 7.757], [4.929, 1.04, 10.258], [3.333, 6.95, 12.938], [0.274, 1.742, 5.99], [9.582, 0.538, 13.49], [4.997, 9.964, 16.331], [6.728, 1.001, 6.487], [0.624, 3.317, 6.234], [4.581, 6.593, 13.911], [7.8, 6.734, 9.794], [7.657, 9.145, 13.592], [6.477, 1.127, 8.115], [5.873, 0.139, 9.241], [0.723, 2.041, 12.113], [6.8, 9.819, 10.227], [5.866, 2.701, 12.178], [6.797, 8.0, 7.504], [0.562, 4.593, 9.222], [1.538, 8.068, 5.916], [9.853, 0.628, 8.184], [2.889, 5.972, 6.245], [6.051, 10.086, 6.063], [0.809, 5.096, 15.81], [9.778, 0.257, 10.827], [4.785, 4.361, 5.34], [2.424, 8.978, 15.831], [1.494, 3.756, 10.242], [4.841, 2.51, 10.9], [0.247, 0.112, 9.537], [9.567, 6.902, 5.696], [9.552, 4.701, 9.796], [3.92, 9.167, 15.296], [8.629, 5.683, 10.738], [9.976, 4.324, 5.664], [4.895, 9.647, 8.384], [7.15, 6.618, 8.297], [6.222, 2.207, 5.503], [1.559, 9.738, 18.972], [1.157, 6.146, 9.614], [7.487, 4.775, 5.231], [0.604, 3.731, 7.788], [3.409, 4.463, 6.223], [5.507, 8.925, 7.066], [6.265, 3.812, 5.789], [7.422, 3.347, 12.369], [4.718, 5.087, 14.4], [0.049, 7.833, 8.086], [7.755, 3.695, 13.882], [2.859, 7.511, 6.684], [7.537, 4.691, 11.463], [9.984, 9.557, 6.085], [7.611, 7.676, 16.44], [9.77, 0.587, 6.577], [8.872, 3.646, 22.755], [1.879, 8.897, 22.762], [7.122, 10.311, 23.24], [3.622, 1.251, 24.769], [10.356, 4.844, 21.031], [1.668, 2.788, 17.575], [0.198, 5.934, 19.401], [5.374, 2.398, 24.343], [5.18, 0.766, 19.345], [9.145, 7.323, 18.835], [3.628, 8.942, 24.72], [0.313, 0.797, 19.522], [5.616, 2.497, 15.814], [1.875, 6.175, 22.952], [7.125, 6.502, 24.764], [4.156, 7.764, 20.221], [7.124, 5.06, 23.239], [1.875, 3.647, 22.758], [0.143, 7.555, 20.821], [5.377, 3.644, 22.756], [3.623, 10.31, 23.244], [4.018, 3.234, 18.243], [8.874, 8.895, 22.758], [6.914, 9.516, 16.886], [0.126, 6.501, 24.767], [5.373, 0.923, 22.955], [7.124, 1.252, 24.765], [8.916, 4.737, 18.813], [8.886, 8.61, 20.58], [2.384, 4.576, 15.97], [8.873, 2.398, 24.34], [3.625, 3.693, 24.714], [5.896, 5.939, 18.676], [1.876, 7.646, 24.344], [1.874, 0.925, 22.954], [0.124, 1.253, 24.767], [3.626, 6.5, 24.765], [1.87, 2.035, 19.487], [9.051, 10.014, 19.046], [3.97, 5.033, 20.937], [0.124, 10.312, 23.243], [3.624, 5.06, 23.239], [7.421, 0.98, 19.494], [3.008, 1.696, 16.398], [5.566, 6.265, 20.672], [7.719, 6.166, 17.902], [7.128, 5.09, 21.174], [0.176, 10.059, 21.152], [8.628, 10.27, 15.798], [5.375, 7.647, 24.34], [1.874, 2.398, 24.342], [0.123, 8.943, 24.718], [5.354, 9.383, 20.481], [3.535, 10.132, 21.131], [6.467, 9.178, 18.698], [8.874, 0.922, 22.952], [1.954, 8.621, 20.57], [5.372, 8.895, 22.756], [4.804, 1.591, 17.379], [7.176, 10.301, 21.11], [5.375, 6.172, 22.95], [1.516, 4.556, 18.593], [7.122, 8.944, 24.715], [0.428, 6.333, 16.795], [7.124, 3.695, 24.717], [6.822, 2.776, 20.005], [0.121, 3.694, 24.714], [0.124, 5.062, 23.24], [8.875, 7.647, 24.344], [8.875, 6.174, 22.953], [9.215, 1.954, 20.047], [8.581, 3.787, 20.614], [7.803, 5.016, 16.302], [7.021, 1.069, 17.478], [8.494, 2.258, 11.808], [10.063, 8.54, 14.403], [0.402, 8.796, 17.075], [8.361, 2.697, 16.13], [3.82, 2.998, 14.468], [8.047, 6.316, 14.301], [4.119, 9.875, 13.849], [5.758, 9.159, 12.216], [1.841, 7.167, 19.037], [0.43, 5.6, 14.301], [0.181, 1.4, 17.551], [6.946, 7.784, 20.788], [0.968, 9.093, 9.917], [1.015, 7.335, 12.882], [4.016, 2.606, 20.67], [0.095, 3.681, 16.2], [3.465, 5.788, 17.937], [4.537, 7.597, 15.244]]}, "structure_after_r2SCAN": {"cell_angstrom": [10.5, 10.5, 30.0], "elements": "O O O O O O Si O Si Si Si O O O O O Si Si Si O O O O O O Si Si Si O O O Si O O O O Si O O O O Si O O O O Si Si O O Si Si O O Si O O O O O Si Si Si Si O O O Si O O O Si O O Hf O O Hf Hf Hf O O O Hf O O O O Hf O O O Hf O O Hf O O O O Hf O Hf O O Hf O O O O O O Hf Hf Hf O Hf Hf O O O Hf Hf O Hf O O O Hf O Hf O O O O O O O O Hf Hf O O Hf O O O O Ac Ac Ac Ac O Ac O O O O O Ac Ac O Ac O", "tags": "01000110010010111010110110011101111010000110111101110000110000011010101022221112112112212212212122211122122221112211111112221112121121212122221111111111111111111111", "positions_angstrom": [[2.609, 7.785, 8.268], [9.432, 6.484, 11.825], [5.663, 5.964, 8.485], [4.306, 8.141, 6.32], [8.296, 1.01, 6.157], [5.924, 6.885, 12.95], [8.544, 9.782, 14.234], [8.242, 5.737, 7.48], [5.286, 4.387, 8.419], [9.617, 1.247, 12.029], [10.488, 8.053, 6.434], [6.395, 3.799, 7.41], [3.216, 2.481, 11.498], [2.153, 3.563, 5.7], [5.14, 3.711, 9.868], [1.475, 1.113, 9.782], [1.678, 2.282, 10.898], [8.825, 5.439, 5.994], [1.245, 7.665, 9.084], [3.838, 4.085, 7.757], [4.792, 1.082, 10.138], [3.336, 7.182, 12.614], [0.274, 1.742, 5.99], [9.308, 0.531, 13.435], [4.43, 9.965, 16.186], [6.728, 1.001, 6.487], [0.624, 3.317, 6.234], [4.47, 6.648, 13.666], [7.792, 6.748, 9.766], [7.062, 9.5, 13.7], [6.477, 1.127, 8.115], [5.84, 0.168, 9.255], [0.616, 1.974, 12.103], [6.728, 9.896, 10.286], [5.814, 2.676, 12.092], [6.797, 8.0, 7.504], [0.526, 4.584, 9.231], [1.538, 8.068, 5.916], [9.853, 0.628, 8.184], [2.889, 5.972, 6.245], [6.051, 10.086, 6.063], [0.493, 5.004, 15.717], [9.728, 0.18, 10.811], [4.785, 4.361, 5.34], [1.978, 8.736, 15.242], [1.397, 3.714, 10.26], [4.757, 2.51, 10.866], [0.223, 0.072, 9.553], [9.567, 6.902, 5.696], [9.504, 4.714, 9.727], [3.51, 9.234, 14.984], [8.616, 5.692, 10.717], [9.976, 4.324, 5.664], [4.895, 9.647, 8.384], [7.15, 6.618, 8.297], [6.222, 2.207, 5.503], [1.103, 9.557, 18.761], [1.175, 6.102, 9.539], [7.487, 4.775, 5.231], [0.604, 3.731, 7.788], [3.409, 4.463, 6.223], [5.507, 8.925, 7.066], [6.265, 3.812, 5.789], [7.366, 3.306, 12.258], [4.33, 5.178, 14.227], [0.049, 7.833, 8.086], [7.694, 3.581, 13.778], [2.859, 7.511, 6.684], [7.504, 4.69, 11.404], [9.984, 9.557, 6.085], [7.381, 7.611, 16.274], [9.77, 0.587, 6.577], [8.489, 3.466, 22.561], [1.496, 8.717, 22.568], [6.739, 10.13, 23.046], [3.239, 1.071, 24.575], [9.97, 4.678, 20.856], [1.309, 2.644, 17.426], [-0.184, 5.784, 19.223], [4.991, 2.218, 24.149], [4.816, 0.588, 19.168], [8.802, 7.218, 18.669], [3.244, 8.762, 24.526], [-0.078, 0.662, 19.35], [5.262, 2.469, 15.725], [1.492, 5.995, 22.758], [6.742, 6.321, 24.57], [3.785, 7.585, 20.015], [6.741, 4.88, 23.044], [1.492, 3.467, 22.563], [-0.237, 7.389, 20.687], [4.994, 3.464, 22.562], [3.24, 10.13, 23.049], [3.581, 3.04, 18.13], [8.491, 8.714, 22.564], [6.431, 9.378, 16.575], [-0.258, 6.321, 24.572], [4.99, 0.743, 22.76], [6.741, 1.072, 24.57], [8.526, 4.624, 18.643], [8.533, 8.461, 20.402], [2.075, 4.535, 15.893], [8.49, 2.218, 24.146], [3.242, 3.512, 24.52], [5.567, 5.775, 18.524], [1.493, 7.466, 24.15], [1.491, 0.744, 22.76], [-0.26, 1.072, 24.573], [3.243, 6.319, 24.571], [1.482, 1.856, 19.338], [8.656, 9.865, 18.865], [3.6, 4.881, 20.735], [-0.259, 10.131, 23.048], [3.241, 4.88, 23.044], [7.041, 0.833, 19.296], [2.629, 1.618, 16.195], [5.216, 6.106, 20.507], [7.357, 6.09, 17.721], [6.765, 4.93, 21.0], [-0.219, 9.9, 20.966], [8.361, 10.22, 15.785], [4.992, 7.467, 24.146], [1.491, 2.217, 24.148], [-0.26, 8.763, 24.524], [4.97, 9.21, 20.214], [3.151, 9.956, 20.929], [5.946, 8.913, 18.35], [8.491, 0.742, 22.758], [1.561, 8.456, 20.368], [4.989, 8.715, 22.561], [4.429, 1.463, 17.195], [6.774, 10.141, 20.896], [4.992, 5.992, 22.756], [1.084, 4.378, 18.455], [6.739, 8.763, 24.52], [-0.038, 6.183, 16.714], [6.741, 3.514, 24.522], [6.45, 2.64, 19.758], [-0.262, 3.514, 24.519], [-0.259, 4.882, 23.045], [8.492, 7.467, 24.149], [8.492, 5.994, 22.758], [8.825, 1.8, 19.882], [8.208, 3.644, 20.407], [7.47, 4.933, 16.155], [6.592, 0.852, 17.288], [8.433, 2.254, 11.616], [9.52, 8.479, 14.206], [-0.185, 8.691, 16.915], [8.048, 2.581, 16.066], [3.48, 3.008, 14.35], [7.962, 6.196, 14.169], [3.698, 10.125, 13.637], [5.357, 9.126, 12.136], [1.464, 6.994, 18.91], [0.21, 5.588, 14.218], [-0.214, 1.284, 17.402], [6.578, 7.647, 20.557], [0.977, 9.069, 9.916], [0.967, 7.502, 13.056], [3.615, 2.381, 20.529], [-0.188, 3.549, 16.012], [3.13, 5.59, 17.942], [4.458, 7.837, 14.866]]}, "run_times": ["melt and quench of 2 cells with the learned potential PET-MAD, 64 runs (164 atoms): 2,915 to 5,634 s each on 4 vCPUs (AMD EPYC, Intel Xeon).", "r²SCAN relaxation, 128 runs (164 atoms): 361 to 2,056 s each on 16 vCPUs (AMD EPYC, Intel Xeon).", "HSE06 single point, 4 runs (164 atoms): 862 to 1,192 s each on 16 vCPUs (AMD EPYC)."]}